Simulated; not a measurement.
{"formula": "Y3Pt4Ge6", "space_group": "P2_1/m", "property": "orbital make-up of the electronic states", "method": {"name": "r²SCAN, with Löwdin's projections of the states", "program": "our DFT code", "known_error": "In our tests on 61 crystals, our DFT code and VASP agreed within 0.05 eV on a centre and 1 point on a share nine times in ten, but another choice of orbitals often changes a share by 10 to 60% of itself, and typically moves a centre by 0.1 eV, or by 0.3 for an early metal's d and 0.7 for a metal's p."}, "notes": ["Our DFT code projects the states on free atoms' orbitals, made orthogonal by Löwdin's method, and our own script averages over energy, so counts and shares are approximate.", "A shell's centre is the mean energy of the middle 80% of its filled states, over all its element's atoms, and its marks are the means around their 10% and 90% points. Its count includes its share of the bonds, so a formally empty shell has one too.", "Energies are from the Fermi level, and states are counted down to −12 eV, or −17 for Y 4d, Ge 4s and Ge 4p. A shell may have gaps between its marks, so its centre is a mean and needn't be a level. Weight in a distant band can pull a mark far out, and the centre too.", "Densities of states are of both spins, and are converged to about 5%, except beside narrow peaks and in dips. Those at the Fermi level are averaged over about 0.1 eV, so beside a steep edge they take in its tail.", "The rest of the states lies in shells that aren't named, such as most elements' outer s, or in no orbital, as between the atoms. Most metals' empty p shells aren't projected on, so their neighbours' counts and shares take in part of that weight.", "The d shell of Y is wide enough to take in part of the neighbours' states, so its weight in the filled states and at the Fermi level can be too high.", "These states are calculated without spin–orbit coupling, which would split Pt 5d."], "structure": {"cell": {"a": 8.725, "b": 4.323, "c": 13.298, "beta": 99.53}, "sites": [["Y", "2e", 0.066, 0.25, 0.3136], ["Y", "2e", 0.5895, 0.25, 0.3114], ["Y", "2e", 0.7657, 0.25, 0.0621], ["Pt", "2e", 0.1508, 0.25, 0.5901], ["Pt", "2e", 0.4684, 0.25, 0.8753], ["Pt", "2e", 0.6459, 0.25, 0.5987], ["Pt", "2e", 0.9681, 0.25, 0.8747], ["Ge", "2e", 0.1188, 0.25, 0.0655], ["Ge", "2e", 0.1939, 0.25, 0.7772], ["Ge", "2e", 0.3767, 0.25, 0.4988], ["Ge", "2e", 0.4139, 0.25, 0.0658], ["Ge", "2e", 0.6948, 0.25, 0.782], ["Ge", "2e", 0.8736, 0.25, 0.5059]], "relaxed_in": "r²SCAN", "starting_structure": "a calculated one from the Materials Project"}, "values": {"filled_shells": {"Y 4d": {"electrons_per_atom": 2.1, "centre_eV": -2.89, "lower_mark_eV": -8.5, "upper_mark_eV": -0.5}, "Pt 5d": {"electrons_per_atom": 8.9, "centre_eV": -4.39, "lower_mark_eV": -6.3, "upper_mark_eV": -2.4}, "Ge 4s": {"electrons_per_atom": 1.4, "centre_eV": -9.28, "lower_mark_eV": -11.6, "upper_mark_eV": -3.1}, "Ge 4p": {"electrons_per_atom": 2.8, "centre_eV": -3.87, "lower_mark_eV": -7.3, "upper_mark_eV": -0.9}}, "states_at_the_fermi_level_per_eV_per_atom": 0.34, "mean_states_per_eV_per_atom_in_ranges_from_the_fermi_level": {"−1.5 to 0 eV": 0.43, "−0.3 to 0 eV": 0.32, "0 to 0.3 eV": 0.35, "0 to 1.5 eV": 0.3}, "shares_at_the_fermi_level_percent": {"Ge 4p": 36, "Y 4d": 31, "Pt 5d": 19, "Ge 4s": 7, "the rest": 7}, "states_at_the_fermi_level_per_eV_per_atom_of_its_element": {"Y 4d": 0.45, "Pt 5d": 0.21, "Ge 4s": 0.055, "Ge 4p": 0.27}}, "ground_state": {"method": "r²SCAN", "program": "our DFT code", "energy_above_hull_meV_per_atom": 0, "magnetic_order": "none"}, "notes_on_the_results": {"notes": ["Within 1.5 eV of the Fermi level the density of states, per eV and atom and averaged over about 0.1 eV, is highest (0.62) at −1.20 eV. Within 1.5 eV of the Fermi level it is lowest (0.20) at +1.15 eV."]}, "run_times": {"this_property": ["Our DFT code, r²SCAN single point with density of states (26 atoms, 96 k-points, 600-point k-mesh for the density of states): 2.2 min on 16 vCPUs (AMD EPYC)."]}}